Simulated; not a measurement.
{"formula": "ZrTiPt", "space_group": "Amm2", "property": "Bader charges", "method": {"name": "r²SCAN, with Bader's analysis of the density", "program": "our DFT code", "known_error": "In our tests on over 100 crystals, our DFT code's and VASP's mean charges of an element differed by 0.01 e in the median, and by about 0.3 e at most, in perchlorates, where our DFT code's match a calculation with all the electrons."}, "notes": ["Sites are numbered by element in the order of the structure's list, and are given only where an element's atoms differ by 0.05 e or more.", "A Bader charge is not an oxidation state: in a salt it's usually smaller, and in an alloy it also counts how the atoms share the space.", "Our own script averages the atoms' charges, and gives any maximum of the density on a bond between two like atoms of a non-metal or metalloid to those atoms.", "Electrons between the atoms, as in an electride, count as an atom's unless the density has a maximum there.", "The values leave out spin–orbit coupling."], "caution": "The crystal's structure or ground state is in some doubt; see the notes after the results.", "values": {"mean_charges_e": {"Zr": 1.27, "Ti": 0.57, "Pt": -1.84}, "charges_of_unlike_sites_e": {"Ti1": 0.23, "Ti2": 1.34, "Ti3": 0.36, "Pt1": -2.16, "Pt2": -1.52}, "mean_basin_volumes_Å3": {"Zr": 16.3, "Ti": 13.9, "Pt": 24.0}}, "structure": {"cell": {"a": 8.66, "b": 5.443, "c": 9.191}, "sites": [["Zr", "4c", 0.2001, 0, 0], ["Zr", "4c", 0.3129, 0, 0.3339], ["Ti", "2a", 0, 0, 0.4876], ["Ti", "2b", 0.5, 0, 0.8052], ["Ti", "4d", 0, 0.2451, 0.2493], ["Pt", "4c", 0.2402, 0, 0.6625], ["Pt", "4e", 0.5, 0.2449, 0.0524]], "relaxed_in": "r²SCAN", "starting_structure": "a calculated one from the Alexandria database"}, "ground_state": {"method": "r²SCAN", "program": "our DFT code", "energy_above_hull_meV_per_atom": 112, "magnetic_order": "antiferromagnetic", "kind_of_order_is_decided_in_this_method": false}, "notes_on_the_results": {"notes": ["The remaining notes are on the crystal's structure and ground state.", "The magnetic order is undecided, since the lowest states are too close to rank with confidence. DFT often gives a metal weak moments that the real one lacks, so this one's may not be real."]}, "run_times": {"this_property": ["Our DFT code, r²SCAN single point with Bader charges (24 atoms, 243 k-points, spin-polarised): 11 min on 16 vCPUs (Intel Xeon)."]}}